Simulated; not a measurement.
{"formula": "C20H14Cl2N2", "space_group": "P-1", "property": "orbital make-up of the electronic states", "method": {"name": "r²SCAN+rVV10, with Löwdin's projections of the states", "program": "our DFT code", "known_error": "In our tests on 61 crystals, our DFT code and VASP agreed within 0.05 eV on a centre and 1 point on a share nine times in ten, but another choice of orbitals often changes a share by 10 to 60% of itself, and typically moves a centre by 0.1 eV, or by 0.3 for an early metal's d and 0.7 for a metal's p."}, "notes": ["Our DFT code projects the states on free atoms' orbitals, made orthogonal by Löwdin's method, and our own script averages over energy, so counts and shares are approximate.", "A shell's centre is the mean energy of the middle 80% of its filled states, over all its element's atoms, and its marks are the means around their 10% and 90% points. Its count includes its share of the bonds, so a formally empty shell has one too.", "What a shell has below the lowest energy that is counted, as in the 2s bands of N, O and F, is left out, so its count can be short.", "Energies are from the valence-band top, and states are counted down to −12 eV. A shell may have gaps between its marks, so its centre is a mean and needn't be a level. Weight in a distant band can pull a mark far out, and the centre too.", "The shares of the highest filled and the lowest empty state are means over any states that are degenerate with them. Those within 0.3 eV can differ, since a flatter band nearby can outweigh that state.", "The rest of the states lies in shells that aren't named, such as most elements' outer s, or in no orbital, as between the atoms.", "The remaining notes are on the crystal's structure and ground state.", "In a crystal of molecules, the gap in r²SCAN+rVV10 was typically 35 to 45% narrower than by G₀W₀ in our tests."], "values": {"filled_shells": {"C 2p": {"electrons_per_atom": 2.8, "centre_eV": -4.65, "lower_mark_eV": -9.2, "upper_mark_eV": -0.7}, "H 1s": {"electrons_per_atom": 0.7, "centre_eV": -5.51, "lower_mark_eV": -9.4, "upper_mark_eV": -3.1}, "N 2p": {"electrons_per_atom": 3.4, "centre_eV": -4.22, "lower_mark_eV": -9.4, "upper_mark_eV": -0.6}, "Cl 3p": {"electrons_per_atom": 5.1, "centre_eV": -3.18, "lower_mark_eV": -6.4, "upper_mark_eV": -1.3}}, "shares_within_0.3_eV_of_the_valence_band_top_percent": {"C 2p": 79, "N 2p": 16, "Cl 3p": 3, "H 1s": 1, "the rest": 1}, "shares_within_0.3_eV_of_the_conduction_band_bottom_percent": {"C 2p": 85, "N 2p": 7, "Cl 3p": 1, "H 1s": 1, "the rest": 6}, "shares_of_the_highest_filled_state_percent": {"C 2p": 88, "N 2p": 6, "Cl 3p": 5, "the rest": 1}, "shares_of_the_lowest_empty_state_percent": {"C 2p": 86, "N 2p": 6, "Cl 3p": 1, "H 1s": 1, "the rest": 7}}, "structure": {"cell": {"a": 8.829, "b": 9.599, "c": 10.593, "alpha": 91.15, "beta": 97.53, "gamma": 116.18}, "sites": [["C", "2i", 0.0156, 0.1779, 0.3207], ["C", "2i", 0.078, 0.8805, 0.159], ["C", "2i", 0.0745, 1.0027, 0.2293], ["C", "2i", 0.079, 0.7369, 0.6466], ["C", "2i", 0.1142, 0.6374, 0.7268], ["C", "2i", 0.1252, 0.7464, 0.5247], ["C", "2i", 0.1931, 0.5505, 0.688], ["C", "2i", 0.2073, 0.0971, 0.3279], ["C", "2i", 0.2232, 0.8579, 0.1881], ["C", "2i", 0.203, 0.6595, 0.4844], ["C", "2i", 0.2091, 0.0094, 0.8573], ["C", "2i", 0.2362, 0.5614, 0.5658], ["C", "2i", 0.3249, 0.2033, 0.694], ["C", "2i", 0.3317, 0.1653, 0.8203], ["C", "2i", 0.3522, 0.0728, 0.3555], ["C", "2i", 0.3581, 0.953, 0.2841], ["C", "2i", 0.4185, 0.5843, 0.1212], ["C", "2i", 0.426, 0.5502, 0.2481], ["C", "2i", 0.4461, 0.3428, 0.6597], ["C", "2i", 0.4622, 0.2739, 0.9112], ["H", "2i", 0.0263, 0.1932, 0.9151], ["H", "2i", 0.0956, 0.821, 0.4609], ["H", "2i", 0.2163, 0.4724, 0.7512], ["H", "2i", 0.1873, 0.0197, 0.9554], ["H", "2i", 0.2328, 0.7648, 0.1356], ["H", "2i", 0.2246, 0.1224, 0.6209], ["H", "2i", 0.2352, 0.6666, 0.3888], ["H", "2i", 0.2646, 0.9277, 0.8554], ["H", "2i", 0.2906, 0.4886, 0.5332], ["H", "2i", 0.3202, 0.5029, 0.0475], ["H", "2i", 0.3326, 0.4404, 0.2746], ["H", "2i", 0.4562, 0.1446, 0.4302], ["H", "2i", 0.4383, 0.3659, 0.56], ["H", "2i", 0.4686, 0.9307, 0.3038], ["N", "2i", 0.0456, 0.9417, 0.7744], ["N", "2i", 0.1661, 0.2044, 0.3838], ["Cl", "2i", 0.0476, 0.6115, 0.8759], ["Cl", "2i", 0.4786, 0.2305, 0.0696]], "relaxed_in": "r²SCAN+rVV10", "starting_structure": "a measured one from the Crystallography Open Database"}, "ground_state": {"method": "r²SCAN+rVV10", "program": "our DFT code", "energy_above_hull_meV_per_atom": 263, "magnetic_order": "none"}, "notes_on_the_results": {"notes": ["The remaining notes are on the crystal's structure and ground state.", "Its volume ends 7% smaller than in the measured structure from which it began. The calculation leaves out thermal and zero-point expansion."]}, "run_times": {"this_property": ["Our DFT code, r²SCAN+rVV10 single point with density of states (76 atoms, 36 k-points, 294-point k-mesh for the density of states): 6.2 min on 16 vCPUs (Intel Xeon)."]}}